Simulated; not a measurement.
{"material": "amorphous SiO₂/largely crystalline HfO₂ with an oxide layer of Yb", "family": "dipole layers between amorphous silica and largely crystalline hafnia", "design": {"dopant": "Yb", "codopant": null, "share": 50}, "added_cations_1e14_per_cm2": {"Yb": 7.26}, "method": "Learned potentials made this structure. NEP89 quenched the two films, and PET-MAD relaxed them, and then, with every mass set to 25 u, melted the middle of the stack at 5000 K, held it at 3200 K for 4.5 ps, cooled it to 1400 K in 9 ps and then to 100 K, and relaxed it. r²SCAN in VASP at 420 eV (PAW, Γ point, dipole correction) then relaxed it for up to 12 steps, towards 0.12 eV/Å. Atoms tagged 0 stayed where the potentials put them, and those tagged 2 moved as one body. A threshold shift is the vacuum step of a blank, which is the same stack with a layer of HfO₂, less this stack's. The learned potential is poor for open 4f shells, so it melted Lu in place of Yb, and only the DFT relaxation tells the two apart. There Yb is trivalent, with its 4f electrons held in the core, so their levels are left out of the gap. Our DFT code has no PAW file of Eu, Gd or Yb with 4f in the core, so VASP calculated these cells. The undoped ones are our DFT code's.", "check_against_measurements": "This method missed its check: for six elements, differences between mean shifts were 0.32 V off, where 0.25 was allowed and predicting no change gives 0.44. That supports a large change's direction, and not its size. The other quantities are unchecked. No measured shift was compared for Yb.", "limits": "There is no silicon channel, gate metal or fixed charge, and the layer was put at the interface by hand. The potentials have no explicit long-range electrostatics. PET-MAD's energies favour large dipoles more than r²SCAN's do, so it probably exaggerates differences between layers. The slab's free faces can set its gap. The melt's height is fixed by an assumed volume for each oxide, which the added thickness mostly repeats.", "note": "This is one small glass. Its step scatters from glass to glass by 0.6 to 1.2 V, depending on the layer, so only the mean of many is a prediction. A state's shares are of its weight inside VASP's PAW spheres, and another division would give other shares.", "zero_of_the_shifts": "The blank only adds HfO₂ to HfO₂, which should shift nothing, yet its vacuum step lies 0.26 ± 0.05 V from that of the stack with no layer, for an unknown cause. So the zero of these shifts is unsure by about that much, and those from the blank were mostly more negative than the measured ones.", "threshold_shift_of_all_cells_V": {"mean": -0.272, "standard_error": 0.088, "cells": 127, "mean_from_the_stack_with_no_layer": -0.004}, "r2SCAN": {"vacuum_step_hafnia_less_silica_eV": -1.042, "slab_gap_eV": 3.901, "highest_filled_state_shares": {"O": 0.89, "Si": 0.0, "Hf": 0.0, "Yb": 0.1}, "lowest_empty_state_shares": {"O": 0.15, "Si": 0.0, "Hf": 0.85, "Yb": 0.0}, "threshold_shift_V": -0.585, "largest_force_left_eV_per_angstrom": 0.066, "dopants": {"Yb": {"effective_coordination_number": 5.25, "oxygen_bond_angstrom": 2.173, "share_of_its_oxygens_on_Si": 0.43, "share_of_its_oxygens_on_Hf": 0.7}}, "Si_O_Si_bridges": 40, "oxygens_on_one_Si": 16, "O_O_bonds": 0}, "structure_from_the_learned_potentials": {"cell_angstrom": [10.5, 10.5, 29.0], "elements": "O O O Si O Si Si Si O O O O O O Si O Si Si O O O O O O Si O Si O O Si Si Si O Si O O O Si Si O O O O O O O O Si O O O Si O Si O O O O O O Si O Si O Si O Si O Si O Si O O O O O O O Hf O O O O O O Hf Hf Hf O Hf O Hf O O Hf O O O O O O O O O O Hf O O Hf O O O O Hf O Hf Hf O O O O Hf O Hf O O Hf O O O Hf Hf O O Hf Hf Hf Hf O Hf Hf O O Hf Yb Yb Yb O Yb O O O Yb O O O Yb O O Yb O O Yb O", "tags": "10100011111111100111100011000101010111110011101110101110000000100111000011211211212212221111122212121121122211221111222221211221111121222221222111111111111111111111", "positions_angstrom": [[8.451, 9.387, 14.715], [4.009, 0.845, 5.672], [1.764, 0.757, 11.364], [4.506, 9.771, 5.786], [3.148, 3.468, 6.139], [2.521, 4.906, 6.735], [3.446, 5.003, 9.705], [8.066, 2.052, 9.505], [3.704, 9.585, 12.014], [0.654, 2.808, 14.302], [0.604, 5.48, 14.538], [8.862, 8.771, 9.888], [0.846, 6.656, 12.267], [7.528, 9.669, 12.184], [7.575, 9.086, 16.115], [4.399, 2.02, 8.032], [7.486, 9.611, 5.978], [4.84, 2.259, 9.546], [3.358, 1.591, 13.085], [6.675, 10.447, 16.156], [6.265, 9.684, 9.803], [7.993, 0.663, 5.837], [10.472, 0.589, 6.221], [8.596, 8.468, 5.564], [5.322, 0.53, 15.469], [7.213, 5.443, 9.612], [9.773, 7.464, 6.12], [3.448, 8.718, 5.075], [9.188, 4.302, 8.249], [3.327, 0.632, 11.694], [3.411, 1.947, 6.734], [8.682, 4.775, 9.701], [0.634, 7.739, 5.23], [1.726, 6.036, 13.515], [2.069, 1.305, 7.392], [8.856, 4.476, 14.108], [2.062, 7.444, 14.272], [7.752, 9.767, 10.514], [0.745, 6.369, 10.674], [8.594, 3.311, 10.403], [2.666, 6.396, 6.027], [0.243, 10.16, 8.617], [6.545, 7.358, 11.268], [3.984, 3.527, 10.082], [9.794, 5.706, 10.398], [9.349, 5.873, 6.047], [4.443, 1.111, 10.596], [10.313, 4.075, 14.738], [0.807, 7.817, 9.948], [8.902, 1.745, 8.115], [6.465, 2.332, 9.392], [9.834, 4.478, 6.76], [4.578, 5.921, 10.378], [8.452, 10.433, 13.387], [1.963, 5.386, 10.258], [1.863, 9.152, 6.916], [10.144, 7.732, 7.696], [6.03, 9.548, 5.205], [9.42, 3.087, 5.955], [0.948, 4.583, 6.909], [9.185, 1.55, 6.515], [3.348, 5.159, 8.093], [6.051, 6.517, 10.03], [7.209, 9.273, 7.541], [2.166, 7.961, 5.801], [0.378, 7.734, 20.273], [10.259, 8.66, 9.04], [7.966, 1.397, 13.689], [1.078, 0.036, 7.277], [4.611, 9.432, 7.384], [5.838, 8.989, 8.339], [5.655, 7.423, 8.727], [5.514, 9.484, 18.462], [8.494, 2.481, 18.19], [1.63, 4.228, 23.872], [5.696, 0.811, 20.266], [2.841, 7.93, 19.639], [4.069, 0.719, 23.922], [3.477, 8.762, 14.949], [8.36, 9.272, 17.548], [1.665, 2.481, 21.916], [4.709, 7.386, 13.929], [1.629, 0.728, 23.869], [6.882, 7.722, 23.873], [0.448, 0.712, 20.278], [5.507, 4.222, 22.399], [0.258, 4.224, 22.397], [8.175, 5.971, 23.497], [0.882, 4.184, 20.185], [1.787, 2.296, 19.754], [0.627, 2.31, 18.207], [1.779, 6.108, 19.809], [5.036, 9.954, 14.286], [4.072, 4.221, 23.923], [5.506, 0.72, 22.4], [9.319, 0.724, 23.925], [5.862, 2.417, 18.135], [1.667, 9.472, 21.915], [4.079, 7.583, 16.408], [9.322, 4.223, 23.922], [5.895, 5.913, 18.141], [5.43, 2.07, 15.049], [9.638, 2.476, 22.107], [5.775, 4.198, 20.146], [2.916, 0.417, 19.524], [8.173, 9.47, 23.498], [9.643, 9.476, 22.109], [4.39, 2.47, 22.109], [7.001, 9.414, 19.809], [3.416, 5.49, 18.953], [6.917, 5.973, 21.913], [9.641, 5.973, 22.103], [0.568, 6.113, 18.274], [7.17, 5.919, 19.749], [1.727, 9.918, 14.77], [4.586, 0.853, 18.499], [8.172, 2.473, 23.5], [4.391, 9.47, 22.107], [6.918, 9.467, 21.916], [6.881, 4.225, 23.869], [1.631, 7.721, 23.866], [8.587, 5.864, 15.989], [1.668, 5.969, 21.91], [4.722, 4.194, 18.162], [9.807, 7.522, 16.136], [4.392, 5.97, 22.106], [0.256, 0.726, 22.399], [8.336, 4.275, 20.03], [8.26, 7.776, 19.71], [8.519, 5.944, 17.969], [9.778, 7.702, 18.306], [7.202, 2.493, 19.732], [9.323, 7.721, 23.919], [8.177, 0.548, 19.855], [0.258, 7.722, 22.394], [5.51, 7.72, 22.4], [2.922, 5.97, 23.495], [2.921, 2.472, 23.498], [4.071, 7.72, 23.923], [5.31, 6.027, 15.346], [2.923, 9.469, 23.497], [6.915, 2.471, 21.916], [6.878, 0.721, 23.869], [1.586, 9.449, 19.835], [9.642, 0.729, 18.367], [5.475, 8.668, 12.462], [3.768, 3.391, 14.236], [9.868, 4.247, 16.311], [4.538, 7.533, 18.506], [8.325, 0.76, 10.423], [3.423, 2.714, 18.702], [5.799, 7.621, 20.309], [9.874, 4.112, 18.463], [4.14, 4.583, 16.202], [5.462, 4.574, 13.815], [0.444, 9.397, 18.187], [7.072, 3.291, 14.324], [7.025, 7.543, 15.85], [10.012, 10.147, 13.042], [0.182, 8.552, 14.461], [2.8, 4.946, 13.219], [6.903, 4.845, 15.883], [1.172, 1.015, 13.341], [4.09, 0.287, 16.521]]}, "structure_after_r2SCAN": {"cell_angstrom": [10.5, 10.5, 29.0], "elements": "O O O Si O Si Si Si O O O O O O Si O Si Si O O O O O O Si O Si O O Si Si Si O Si O O O Si Si O O O O O O O O Si O O O Si O Si O O O O O O Si O Si O Si O Si O Si O Si O O O O O O O Hf O O O O O O Hf Hf Hf O Hf O Hf O O Hf O O O O O O O O O O Hf O O Hf O O O O Hf O Hf Hf O O O O Hf O Hf O O Hf O O O Hf Hf O O Hf Hf Hf Hf O Hf Hf O O Hf Yb Yb Yb O Yb O O O Yb O O O Yb O O Yb O O Yb O", "tags": "10100011111111100111100011000101010111110011101110101110000000100111000011211211212212221111122212121121122211221111222221211221111121222221222111111111111111111111", "positions_angstrom": [[8.454, 9.131, 14.671], [4.009, 0.845, 5.672], [1.757, 0.607, 11.264], [4.506, 9.771, 5.786], [3.148, 3.468, 6.139], [2.521, 4.906, 6.735], [3.449, 5.006, 9.71], [8.067, 2.024, 9.51], [3.726, 9.426, 11.819], [0.741, 2.605, 14.21], [0.551, 5.264, 14.475], [8.846, 8.753, 9.86], [0.838, 6.605, 12.307], [7.505, 9.572, 12.172], [7.538, 8.793, 16.036], [4.399, 2.02, 8.032], [7.486, 9.611, 5.978], [4.84, 2.252, 9.544], [3.336, 1.353, 13.04], [6.644, 10.16, 16.071], [6.249, 9.663, 9.806], [7.993, 0.663, 5.837], [10.472, 0.589, 6.221], [8.596, 8.468, 5.564], [5.32, 0.291, 15.371], [7.205, 5.378, 9.558], [9.773, 7.464, 6.12], [3.448, 8.718, 5.075], [9.188, 4.302, 8.249], [3.322, 0.477, 11.596], [3.411, 1.947, 6.734], [8.687, 4.746, 9.705], [0.634, 7.739, 5.23], [1.71, 5.85, 13.506], [2.069, 1.305, 7.392], [8.862, 4.209, 13.957], [2.082, 7.182, 14.354], [7.734, 9.726, 10.515], [0.735, 6.36, 10.694], [8.621, 3.277, 10.403], [2.666, 6.396, 6.027], [0.243, 10.16, 8.617], [6.655, 7.282, 11.222], [3.981, 3.524, 10.074], [9.789, 5.68, 10.418], [9.349, 5.873, 6.047], [4.435, 1.089, 10.569], [10.307, 3.819, 14.623], [0.78, 7.81, 9.976], [8.902, 1.745, 8.115], [6.466, 2.322, 9.407], [9.834, 4.478, 6.76], [4.597, 5.92, 10.37], [8.475, 10.22, 13.386], [1.97, 5.406, 10.262], [1.863, 9.152, 6.916], [10.144, 7.732, 7.696], [6.03, 9.548, 5.205], [9.42, 3.087, 5.955], [0.948, 4.583, 6.909], [9.185, 1.55, 6.515], [3.348, 5.159, 8.093], [6.081, 6.478, 9.991], [7.209, 9.273, 7.541], [2.166, 7.961, 5.801], [0.289, 7.341, 20.142], [10.256, 8.659, 9.044], [8.067, 1.199, 13.739], [1.078, 0.036, 7.277], [4.611, 9.432, 7.384], [5.838, 8.989, 8.339], [5.655, 7.423, 8.727], [5.423, 9.104, 18.354], [8.418, 2.092, 18.074], [1.545, 3.818, 23.728], [5.6, 0.421, 20.141], [2.739, 7.527, 19.522], [3.984, 0.309, 23.778], [3.488, 8.539, 14.94], [8.276, 8.935, 17.498], [1.58, 2.072, 21.771], [4.688, 7.19, 13.868], [1.544, 0.318, 23.724], [6.797, 7.313, 23.729], [0.365, 0.31, 20.148], [5.422, 3.812, 22.255], [0.174, 3.815, 22.252], [8.09, 5.561, 23.352], [0.792, 3.782, 20.045], [1.701, 1.894, 19.613], [0.551, 1.916, 18.075], [1.693, 5.709, 19.678], [5.017, 9.736, 14.175], [3.987, 3.811, 23.779], [5.422, 0.31, 22.256], [9.235, 0.314, 23.78], [5.778, 2.038, 18.018], [1.582, 9.063, 21.77], [4.076, 7.293, 16.338], [9.238, 3.813, 23.778], [5.83, 5.524, 18.013], [5.428, 1.832, 14.956], [9.553, 2.066, 21.962], [5.688, 3.812, 20.013], [2.813, 0.021, 19.352], [8.088, 9.061, 23.354], [9.558, 9.066, 21.965], [4.305, 2.061, 21.965], [6.925, 9.024, 19.674], [3.34, 5.11, 18.838], [6.832, 5.564, 21.769], [9.556, 5.564, 21.959], [0.493, 5.733, 18.148], [7.098, 5.536, 19.616], [1.718, 9.657, 14.683], [4.511, 0.479, 18.403], [8.087, 2.063, 23.355], [4.307, 9.06, 21.962], [6.833, 9.058, 21.772], [6.796, 3.815, 23.725], [1.546, 7.312, 23.722], [8.57, 5.58, 15.863], [1.583, 5.56, 21.766], [4.641, 3.818, 18.06], [9.744, 7.24, 16.051], [4.307, 5.561, 21.962], [0.171, 0.317, 22.255], [8.244, 3.893, 19.881], [8.176, 7.386, 19.595], [8.459, 5.595, 17.83], [9.711, 7.321, 18.214], [7.121, 2.109, 19.596], [9.238, 7.311, 23.775], [8.075, 0.169, 19.738], [0.174, 7.312, 22.25], [5.425, 7.31, 22.255], [2.838, 5.56, 23.351], [2.837, 2.063, 23.354], [3.987, 7.31, 23.779], [5.268, 5.78, 15.263], [2.838, 9.06, 23.353], [6.83, 2.062, 21.772], [6.794, 0.312, 23.725], [1.512, 9.056, 19.711], [9.566, 0.337, 18.261], [5.442, 8.496, 12.396], [3.707, 3.174, 14.155], [9.813, 3.924, 16.183], [4.456, 7.132, 18.428], [8.299, 0.726, 10.43], [3.355, 2.334, 18.611], [5.731, 7.224, 20.181], [9.797, 3.726, 18.325], [4.112, 4.294, 16.103], [5.385, 4.349, 13.715], [0.378, 9.005, 18.072], [7.034, 3.083, 14.175], [6.987, 7.267, 15.733], [10.017, 9.894, 12.997], [0.18, 8.27, 14.381], [2.749, 4.749, 13.137], [6.883, 4.608, 15.699], [1.174, 0.772, 13.259], [4.069, -0.024, 16.394]]}, "run_times": ["melt and quench of 2 cells with the learned potential PET-MAD, 64 runs (164 atoms): 2,050 to 5,884 s each on 4 vCPUs (AMD EPYC, Intel Xeon).", "r²SCAN relaxation in VASP, 128 runs (164 atoms): 921 to 14,231 s each on 16 vCPUs (AMD EPYC, Intel Xeon).", "HSE06 single point in VASP, 4 runs (164 atoms): 1,206 to 1,840 s each on 16 vCPUs (AMD EPYC)."]}